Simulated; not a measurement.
{"formula": "LaCr4N4", "space_group": "I4/m", "property": "band gap", "method": {"name": "HSE06, without phonons or spin–orbit coupling", "program": "dft", "known_error": "In our tests HSE06 left no gap in two magnets that are measured to have one of about 1 eV or more."}, "notes": ["The calculation keeps the crystal's symmetry, so it could miss a gap that needs orbitals or charges to order, or atoms to pair.", "The remaining notes are on the crystal's structure and ground state.", "r²SCAN can give a metal moments that are too large, or that the real one lacks, and can choose the wrong order.", "r²SCAN puts the magnetic metals Cr, Fe and Co too low in energy beside many of their compounds, so this crystal's energy above the hull may be too high."], "values": {"band_gap_eV": 0.0}, "structure": {"cell": {"a": 8.032, "c": 3.122}, "sites": [["La", "2a", 0, 0, 0], ["Cr", "8h", 0.1637, 0.384, 0], ["N", "8h", 0.2636, 0.6094, 0]], "relaxed_in": "r²SCAN", "starting_structure": "a calculated one, made by putting other elements into a structure from the Materials Project or the Crystallography Open Database and relaxing it with the learned potential PET-OMat"}, "ground_state": {"method": "r²SCAN", "program": "dft", "energy_above_hull_meV_per_atom": 76, "band_gap_eV": 0.0, "magnetic_order": "antiferromagnetic"}, "run_times": {"this_property": ["HSE06 single point with band energies (9 atoms, 192 k-points, bands at 8 k-points, spin-polarised): 5.6 min on 16 vCPUs (AMD EPYC).", "PBEsol+U single point, 4 runs (9 atoms, 24 k-points, spin-polarised): 6 to 9 s each on 4 vCPUs (AMD EPYC), summing to 29 s.", "PBEsol+U search for the lowest filling of the orbitals (9 atoms, 24 k-points, spin-polarised, light settings): 14 s on 4 vCPUs (AMD EPYC).", "HSE06 single point (9 atoms, 192 k-points, spin-polarised): 2.6 min on 16 vCPUs (AMD EPYC).", "Together these used 2.2 vCPU-hours."]}}